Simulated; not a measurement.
{"material": "amorphous SiO₂/largely crystalline HfO₂ with an oxide layer of 50% Ba and 50% La", "family": "dipole layers between amorphous silica and largely crystalline hafnia", "design": {"dopant": "Ba", "codopant": "La", "share": 50}, "added_cations_1e14_per_cm2": {"Ba": 3.63, "La": 3.63}, "method": "Learned potentials made this structure. NEP89 quenched the two films, and PET-MAD relaxed them, and then, with every mass set to 25 u, melted the middle of the stack at 5000 K, held it at 3200 K for 4.5 ps, cooled it to 1400 K in 9 ps and then to 100 K, and relaxed it. r²SCAN at 500 eV (PAW, Γ point, dipole correction) then relaxed it for up to 12 steps, towards 0.12 eV/Å. Atoms tagged 0 stayed where the potentials put them, and those tagged 2 moved as one body. The undoped stacks' and crystalline oxides' values were calculated beforehand in the DFT code, with the same PAW files. A threshold shift is the vacuum step of a blank, which is the same stack with a layer of HfO₂, less this stack's.", "check_against_measurements": "This method missed its check: for six elements, differences between mean shifts were 0.32 V off, where 0.25 was allowed and predicting no change gives 0.44. That supports a large change's direction, and not its size. The other quantities are unchecked. No measured shift was compared for Ba.", "limits": "There is no silicon channel, gate metal or fixed charge, and the layer was put at the interface by hand. The potentials have no explicit long-range electrostatics. PET-MAD's energies favour large dipoles more than r²SCAN's do, so it probably exaggerates differences between layers. The slab's free faces can set its gap. The melt's height is fixed by an assumed volume for each oxide, which the added thickness mostly repeats.", "note": "This is one small glass. Its step scatters from glass to glass by 0.6 to 1.2 V, depending on the layer, so only the mean of many is a prediction. A state's shares are as the DFT code divides it among the atoms, and another division would give other shares.", "zero_of_the_shifts": "The blank only adds HfO₂ to HfO₂, which should shift nothing, yet its vacuum step lies 0.26 ± 0.05 V from that of the stack with no layer, for an unknown cause. So the zero of these shifts is unsure by about that much, and those from the blank were mostly more negative than the measured ones.", "threshold_shift_of_all_cells_V": {"mean": -1.017, "standard_error": 0.071, "cells": 128, "mean_from_the_stack_with_no_layer": -0.752}, "r2SCAN": {"vacuum_step_hafnia_less_silica_eV": -0.858, "slab_gap_eV": 4.116, "highest_filled_state_shares": {"O": 0.92, "Si": 0.0, "Hf": 0.02, "La": 0.06, "Ba": 0.0}, "lowest_empty_state_shares": {"O": 0.39, "Si": 0.0, "Hf": 0.61, "La": 0.0, "Ba": 0.0}, "threshold_shift_V": -0.409, "largest_force_left_eV_per_angstrom": 0.074, "dopants": {"Ba": {"effective_coordination_number": 6.96, "oxygen_bond_angstrom": 2.788, "share_of_its_oxygens_on_Si": 0.5, "share_of_its_oxygens_on_Hf": 0.5}, "La": {"effective_coordination_number": 5.47, "oxygen_bond_angstrom": 2.449, "share_of_its_oxygens_on_Si": 0.45, "share_of_its_oxygens_on_Hf": 0.5}}, "Si_O_Si_bridges": 43, "oxygens_on_one_Si": 10, "O_O_bonds": 0}, "structure_from_the_learned_potentials": {"cell_angstrom": [10.5, 10.5, 30.0], "elements": "O O Si O O O O O O Si Si O Si Si Si O O O Si O O O Si O O O Si Si O O Si O O O Si O Si O O Si O O O O O Si O Si O Si Si O O Si Si Si O O O O O Si O O O O Si Si O O O O Hf O O Hf Hf O O Hf O O O Hf O O O O O O O O O Hf O O O Hf Hf O O Hf O Hf O O Hf O Hf O Hf O O O Hf O Hf Hf O O O O O Hf Hf O Hf Hf Hf Hf O O O O O O Hf O O O O Hf O O O O La Ba O La O O La Ba Ba O La O O O O Ba", "tags": "011110111000001011111011111000010110111000100010011000110110111011010101211221211111222112112222112221111222212121111222221121121111112211222222111111111111111111", "positions_angstrom": [[4.499, 5.243, 8.213], [2.148, 2.804, 9.773], [8.299, 5.005, 12.532], [10.108, 6.798, 15.859], [5.068, 5.424, 15.839], [5.368, 9.921, 8.043], [6.012, 2.868, 17.485], [6.746, 1.52, 12.935], [3.272, 8.69, 12.386], [0.792, 3.009, 8.864], [7.914, 2.068, 6.589], [8.447, 5.785, 8.722], [2.76, 0.124, 5.849], [0.438, 2.083, 6.079], [7.673, 6.573, 9.933], [2.792, 8.955, 5.435], [4.061, 7.977, 15.681], [7.634, 8.226, 9.822], [3.852, 6.394, 15.416], [8.32, 6.092, 11.342], [3.541, 2.308, 11.995], [0.823, 3.657, 5.694], [3.913, 8.383, 10.976], [6.41, 0.387, 9.993], [7.63, 9.768, 12.0], [6.889, 4.262, 12.878], [2.99, 3.458, 10.98], [3.788, 9.513, 8.236], [1.086, 4.467, 8.145], [6.609, 2.054, 5.584], [2.963, 7.455, 6.266], [3.771, 6.869, 10.357], [4.731, 3.863, 5.959], [4.993, 2.918, 14.181], [4.648, 5.635, 9.766], [4.02, 1.155, 5.43], [2.306, 5.034, 13.388], [8.789, 1.464, 11.265], [5.509, 8.681, 11.257], [8.201, 5.135, 7.265], [9.337, 1.757, 5.836], [6.716, 5.608, 6.696], [9.368, 3.825, 12.286], [8.079, 3.522, 7.293], [2.84, 0.066, 7.468], [6.01, 0.874, 8.458], [6.176, 6.028, 9.998], [5.057, 2.26, 6.116], [9.622, 5.495, 6.495], [9.972, 2.567, 11.424], [6.58, 2.912, 13.777], [3.342, 8.028, 7.743], [1.396, 0.926, 5.388], [5.08, 5.308, 6.684], [3.555, 2.322, 13.607], [10.197, 6.634, 14.252], [7.493, 1.018, 7.78], [2.208, 4.62, 11.83], [0.859, 5.544, 13.856], [1.676, 6.366, 6.283], [4.318, 4.234, 10.488], [6.818, 9.41, 10.638], [10.071, 3.07, 9.874], [4.261, 6.503, 5.886], [3.453, 9.465, 9.827], [8.832, 5.73, 13.89], [0.707, 5.04, 6.632], [8.129, 0.727, 12.528], [0.707, 1.94, 7.661], [0.719, 2.031, 12.224], [5.08, 1.998, 7.729], [7.536, 2.913, 15.054], [9.021, 4.695, 23.072], [10.217, 8.057, 13.572], [9.571, 0.937, 16.598], [3.769, 2.109, 24.178], [7.269, 2.11, 24.18], [6.901, 8.177, 14.615], [5.518, 6.058, 24.553], [1.183, 0.533, 17.358], [5.396, 2.081, 20.713], [8.03, 8.374, 17.394], [7.863, 8.098, 20.307], [8.879, 9.09, 18.992], [0.265, 8.832, 22.796], [9.022, 3.253, 24.602], [3.769, 8.831, 22.793], [5.518, 4.905, 20.984], [2.04, 10.125, 21.008], [3.773, 6.11, 22.594], [7.455, 0.276, 18.616], [8.837, 3.534, 17.201], [7.264, 8.83, 22.795], [9.014, 9.944, 23.08], [7.267, 6.111, 22.594], [9.015, 0.81, 24.552], [2.017, 4.864, 20.94], [0.459, 6.26, 20.402], [5.517, 9.948, 23.083], [7.274, 3.581, 22.786], [2.018, 3.251, 24.596], [0.438, 0.802, 20.56], [2.9, 0.059, 18.441], [5.617, 3.532, 19.377], [9.074, 5.243, 20.832], [0.27, 6.112, 22.593], [5.522, 4.698, 23.071], [5.518, 0.813, 24.559], [0.266, 7.354, 24.183], [9.009, 10.471, 20.904], [3.768, 7.356, 24.182], [3.79, 4.835, 18.87], [9.013, 8.499, 24.607], [7.225, 5.129, 18.891], [7.63, 1.681, 16.852], [5.426, 10.13, 20.769], [7.071, 6.346, 20.469], [0.268, 2.108, 24.176], [2.017, 6.056, 24.549], [3.772, 3.58, 22.784], [2.018, 0.809, 24.549], [0.265, 0.861, 22.593], [9.146, 0.57, 13.739], [7.065, 0.879, 20.514], [7.264, 7.355, 24.184], [10.198, 7.537, 19.077], [9.076, 3.922, 19.075], [2.017, 9.943, 23.077], [3.669, 0.834, 20.294], [3.769, 6.168, 20.378], [5.329, 7.224, 19.799], [10.485, 2.488, 19.514], [1.106, 9.53, 16.13], [2.098, 2.109, 20.723], [3.775, 0.861, 22.595], [2.017, 8.498, 24.605], [1.962, 3.454, 19.254], [0.476, 4.962, 18.845], [7.265, 0.861, 22.596], [0.27, 3.581, 22.782], [5.514, 8.502, 24.611], [2.021, 4.695, 23.071], [9.018, 6.058, 24.551], [5.52, 3.255, 24.597], [3.813, 2.457, 18.901], [3.234, 0.97, 14.354], [5.291, 9.369, 14.038], [5.439, 9.092, 17.903], [3.47, 6.062, 13.814], [8.797, 9.289, 15.339], [6.69, 0.261, 15.841], [2.206, 7.212, 19.761], [3.909, 3.482, 16.545], [10.294, 2.996, 14.962], [1.264, 10.085, 13.059], [0.158, 10.211, 18.853], [1.38, 7.481, 17.32], [7.631, 2.709, 19.813], [1.705, 2.575, 17.268], [2.565, 3.568, 14.173], [2.594, 5.79, 16.278], [7.508, 5.837, 16.294]]}, "structure_after_r2SCAN": {"cell_angstrom": [10.5, 10.5, 30.0], "elements": "O O Si O O O O O O Si Si O Si Si Si O O O Si O O O Si O O O Si Si O O Si O O O Si O Si O O Si O O O O O Si O Si O Si Si O O Si Si Si O O O O O Si O O O O Si Si O O O O Hf O O Hf Hf O O Hf O O O Hf O O O O O O O O O Hf O O O Hf Hf O O Hf O Hf O O Hf O Hf O Hf O O O Hf O Hf Hf O O O O O Hf Hf O Hf Hf Hf Hf O O O O O O Hf O O O O Hf O O O O La Ba O La O O La Ba Ba O La O O O O Ba", "tags": "011110111000001011111011111000010110111000100010011000110110111011010101211221211111222112112222112221111222212121111222221121121111112211222222111111111111111111", "positions_angstrom": [[4.499, 5.243, 8.213], [2.14, 2.791, 9.755], [8.148, 4.936, 12.517], [9.793, 6.732, 15.886], [4.695, 5.39, 15.914], [5.368, 9.921, 8.043], [5.575, 2.823, 17.537], [6.577, 1.487, 12.9], [3.168, 8.7, 12.357], [0.792, 3.009, 8.864], [7.914, 2.068, 6.589], [8.447, 5.785, 8.722], [2.76, 0.124, 5.849], [0.438, 2.083, 6.079], [7.634, 6.551, 9.933], [2.792, 8.955, 5.435], [3.745, 7.956, 15.716], [7.591, 8.204, 9.831], [3.499, 6.376, 15.465], [8.243, 6.038, 11.345], [3.43, 2.31, 11.993], [0.823, 3.657, 5.694], [3.853, 8.399, 10.964], [6.38, 0.382, 9.994], [7.589, 9.751, 11.995], [6.726, 4.19, 12.815], [2.904, 3.476, 10.992], [3.788, 9.513, 8.236], [1.086, 4.467, 8.145], [6.609, 2.054, 5.584], [2.963, 7.455, 6.266], [3.722, 6.89, 10.333], [4.731, 3.863, 5.959], [4.785, 2.901, 14.168], [4.6, 5.645, 9.77], [4.02, 1.155, 5.43], [2.055, 4.983, 13.396], [8.669, 1.478, 11.251], [5.447, 8.684, 11.241], [8.201, 5.135, 7.265], [9.337, 1.757, 5.836], [6.716, 5.608, 6.696], [9.253, 3.786, 12.287], [8.079, 3.522, 7.293], [2.84, 0.066, 7.468], [6.01, 0.874, 8.458], [6.137, 6.011, 9.98], [5.057, 2.26, 6.116], [9.622, 5.495, 6.495], [9.886, 2.544, 11.416], [6.363, 2.872, 13.745], [3.342, 8.028, 7.743], [1.396, 0.926, 5.388], [5.08, 5.308, 6.684], [3.357, 2.298, 13.6], [9.942, 6.571, 14.281], [7.493, 1.018, 7.78], [2.046, 4.598, 11.826], [0.598, 5.474, 13.862], [1.676, 6.366, 6.283], [4.225, 4.275, 10.523], [6.77, 9.393, 10.644], [10.058, 3.05, 9.868], [4.261, 6.503, 5.886], [3.422, 9.487, 9.814], [8.589, 5.661, 13.906], [0.707, 5.04, 6.632], [7.995, 0.741, 12.512], [0.707, 1.94, 7.661], [0.619, 1.971, 12.206], [5.08, 1.998, 7.729], [7.264, 2.884, 15.064], [8.5, 4.735, 23.127], [10.009, 8.001, 13.615], [9.155, 0.92, 16.662], [3.248, 2.148, 24.232], [6.748, 2.149, 24.234], [6.646, 8.145, 14.604], [4.997, 6.098, 24.607], [0.73, 0.524, 17.428], [4.905, 2.09, 20.76], [7.672, 8.403, 17.382], [7.285, 8.142, 20.265], [8.416, 9.11, 19.023], [-0.256, 8.872, 22.851], [8.501, 3.293, 24.656], [3.248, 8.871, 22.848], [5.02, 4.917, 21.03], [1.524, 10.161, 21.064], [3.252, 6.149, 22.648], [6.986, 0.298, 18.649], [8.391, 3.517, 17.274], [6.742, 8.87, 22.849], [8.493, 9.984, 23.134], [6.746, 6.151, 22.648], [8.494, 0.849, 24.606], [1.512, 4.871, 20.992], [-0.04, 6.266, 20.456], [4.996, 9.987, 23.137], [6.753, 3.621, 22.84], [1.497, 3.29, 24.65], [-0.071, 0.842, 20.622], [2.455, 0.042, 18.496], [5.141, 3.53, 19.427], [8.564, 5.282, 20.886], [-0.251, 6.152, 22.647], [5.001, 4.737, 23.125], [4.997, 0.852, 24.613], [-0.255, 7.394, 24.237], [8.504, 10.479, 20.963], [3.247, 7.395, 24.237], [3.301, 4.836, 18.909], [8.492, 8.539, 24.661], [6.736, 5.148, 18.927], [7.22, 1.666, 16.876], [4.921, 10.145, 20.816], [6.569, 6.363, 20.509], [-0.253, 2.148, 24.231], [1.496, 6.095, 24.603], [3.251, 3.619, 22.838], [1.496, 0.849, 24.604], [-0.256, 0.9, 22.647], [8.982, 0.614, 13.756], [6.57, 0.884, 20.56], [6.743, 7.395, 24.238], [9.73, 7.572, 19.169], [8.575, 3.94, 19.138], [1.496, 9.982, 23.132], [3.175, 0.837, 20.329], [3.275, 6.155, 20.432], [4.811, 7.217, 19.836], [9.994, 2.528, 19.584], [0.699, 9.521, 16.198], [1.61, 2.123, 20.739], [3.254, 0.9, 22.65], [1.496, 8.538, 24.66], [1.479, 3.473, 19.289], [-0.017, 4.991, 18.887], [6.744, 0.901, 22.65], [-0.251, 3.62, 22.836], [4.994, 8.542, 24.666], [1.5, 4.734, 23.125], [8.497, 6.097, 24.605], [4.999, 3.295, 24.652], [3.339, 2.467, 18.936], [3.044, 0.924, 14.314], [5.014, 9.371, 14.096], [5.018, 9.079, 17.951], [3.174, 6.046, 13.855], [8.514, 9.288, 15.329], [6.33, 0.251, 15.815], [1.724, 7.193, 19.796], [3.506, 3.454, 16.586], [9.966, 2.992, 15.055], [1.061, 10.021, 13.054], [-0.307, 10.247, 18.926], [0.966, 7.444, 17.399], [7.15, 2.722, 19.903], [1.253, 2.563, 17.295], [2.335, 3.516, 14.169], [2.218, 5.802, 16.309], [7.148, 5.844, 16.276]]}, "run_times": ["melt and quench of 2 cells with the learned potential PET-MAD, 64 runs (162 atoms): 1,986 to 5,332 s each on 4 vCPUs (AMD EPYC, Intel Xeon).", "r²SCAN relaxation, 128 runs (162 atoms): 138 to 1,000 s each on 16 vCPUs (AMD EPYC, Intel Xeon).", "HSE06 single point, 4 runs (162 atoms): 457 to 751 s each on 16 vCPUs (AMD EPYC)."]}